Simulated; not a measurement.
{"formula": "GaAlN2", "space_group": "Pmc2_1", "property": "core-level binding energy in X-ray photoemission", "of": {"line": "N 1s"}, "method": {"name": "HSE06 without the valence electrons' spin–orbit coupling, with a core electron taken out of one atom in a supercell of 64 atoms, and the valence electrons relaxed (ΔSCF)", "program": "dft", "known_error": "In our tests without moments, this calculation in HSE06 missed 25 measured lines of B to Ti by 0.45 eV on average, mostly on the low side."}, "notes": ["The hole leaves the supercell charged. The DFT code adds 0.49 eV for its periodic images, with the electrons' permittivity of 4.7 to 4.9 that it gives in r²SCAN.", "Counted from the valence band's top, an energy tells as much of that top as of the atom's charge, and a spectrum that is counted from the Fermi level would lie higher.", "The sites of N are numbered as the structure lists them, and a value without a site is the mean over its atoms.", "The energies are the calculation's own, with no measured line to set their scale. In the supercell, the DFT code's search for a lower state of the electrons was off. Satellites, vibrations and surfaces are left out.", "The remaining notes are on the crystal's structure and ground state.", "The gap in r²SCAN is typically 20 to 30% too narrow, by our tests."], "structure": {"cell": {"a": 3.145, "b": 5.438, "c": 5.093}, "sites": [["Ga", "2a", 0, 0.1683, 0], ["Al", "2b", 0.5, 0.3342, 0.4995], ["N", "2a", 0, 0.1734, 0.385], ["N", "2b", 0.5, 0.3404, 0.8712]], "relaxed_in": "r²SCAN", "starting_structure": "an ordered model of a disordered alloy, made by putting other elements into a structure from the Materials Project or the Crystallography Open Database and relaxing it with the learned potential PET-OMat"}, "values": {"binding_energy_from_the_valence_band_top_eV": 394.14, "binding_energy_from_the_valence_band_top_by_site_eV": {"N1": 394.18, "N2": 394.11}, "counted_from": "the valence band's top"}, "ground_state": {"method": "r²SCAN", "program": "dft", "energy_above_hull_meV_per_atom": 3, "magnetic_order": "none"}, "notes_on_the_results": {"notes": ["The same calculation in plain r²SCAN gives a mean of 395.17 eV. Part of that difference is the core's own, and alike in all of the element's crystals."]}, "run_times": {"this_property": ["HSE06 single point (8 atoms, 64 k-points): 10 s on 16 vCPUs (AMD EPYC).", "r²SCAN DFPT permittivity and Born charges with their ground state (8 atoms, 108 k-points, further k-points of its own for the field's response): 13 s on 4 vCPUs (AMD EPYC).", "pydefect, image-charge correction: 3 s on 4 vCPUs (AMD EPYC).", "HSE06 ΔSCF core-level binding energy from a ground state and a spin-polarised core-hole run, 2 runs (64 atoms, 8 k-points): 15 to 23 min each on 16 vCPUs.", "r²SCAN single point (8 atoms, 64 k-points): 5 s on 4 vCPUs (AMD EPYC).", "r²SCAN ΔSCF core-level binding energy from a ground state and a spin-polarised core-hole run, 2 runs (64 atoms, 8 k-points): 54 to 55 s each on 16 vCPUs (AMD EPYC).", "Together these used 11 vCPU-hours."]}}